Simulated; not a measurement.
{"formula": "Sc12Co5Sn", "space_group": "Immm", "property": "magnetocrystalline anisotropy and orbital moments", "method": {"name": "r²SCAN with spin–orbit coupling, in the projected form, by second variation, summed by tetrahedra", "program": "dft", "known_error": "On 20 ferromagnetic metals in our tests, given their measured structures and orders, it had the measured easy direction for 16 and the anisotropy constant within a factor of two for 10, but another order can reverse its sign. r²SCAN has no unique form for spins that can tilt. On 60 random magnets with small cells, in the DFT code but with smearing, older PAW data and coarser k-meshes, the spin–orbit part in its multicollinear form, which we trust less, differed from the projected form's by a median of 21%, and had the other sign for 6. In the projected form, second variation came within 10% of self-consistent runs for 56 of the 58 of those that had both."}, "notes": ["The anisotropy is for 0 K, and includes the dipolar energy. We haven't tested the orbital moments against measurements.", "An element's sites are numbered as they come in the structure.", "The remaining notes are on the crystal's structure and ground state.", "r²SCAN can give a metal moments that are too large, or that the real one lacks, and can choose the wrong order."], "caution": "The crystal's structure or ground state is in some doubt; see the notes after the results.", "structure": {"cell": {"a": 8.745, "b": 8.716, "c": 9.197}, "sites": [["Sc", "8l", 0, 0.3015, 0.3118], ["Sc", "8m", 0.1996, 0, 0.2194], ["Sc", "8n", 0.1849, 0.2804, 0], ["Co", "2a", 0, 0, 0], ["Co", "4e", 0.3712, 0, 0], ["Co", "4j", 0.5, 0, 0.3832], ["Sn", "2c", 0.5, 0.5, 0]], "relaxed_in": "r²SCAN", "starting_structure": "a calculated one from the Alexandria database"}, "values": {"anisotropy_constant_MJ_per_m3": 0.0079, "anisotropy_energy_meV_per_magnetic_atom": 0.0058, "easy_axis": "b", "hard_axis": "a", "direction_is_clear_of_the_k_point_error": false, "orbital_moments_μB": {"spins along b": {"Sc2": -0.004, "Sc3": 0.0, "Co1": 0.05, "Co2": 0.031, "Co3": 0.02}, "spins along c": {"Sc2": -0.002, "Sc3": -0.005, "Co1": 0.049, "Co2": 0.038, "Co3": 0.012}}}, "ground_state": {"method": "r²SCAN", "program": "dft", "energy_above_hull_meV_per_atom": 0, "magnetic_order": "ferrimagnetic", "kind_of_order_is_decided_in_this_method": false}, "notes_on_the_results": {"notes": ["Spin–orbit coupling is added to the collinear state by second variation. In r²SCAN the spin moments within atomic spheres are Sc1 −0.09, Sc2 −0.15, Sc3 −0.09, Co1 1.37, Co2 0.74, Co3 0.37 μB. The magnetic atoms are taken to be those of Co1 and Co2.", "The easiest direction comes out as b. Spins along c cost 0.0058 meV per magnetic atom more, and along a, the hardest, 0.0116. The barrier between the first two is K = 0.0079 MJ/m³, to within about 0.0051 from the k-points and how they are summed. K is too near its error, so which direction is easier isn't settled.", "In meV per magnetic atom, the energy along c less that along b is made of +0.0121 from spin–orbit coupling in second variation with smearing, −0.0074 from removing the smearing and +0.0011 from the dipolar fields between the atoms (without a sample's shape). Half the change in each element's spin–orbit energy is Sc −0.0020, Co +0.0156, Sn −0.0024. That splits what two elements cause together equally between them, and would add up to the first part if second order were exact. The shares leave out what removing the smearing adds, so they are at best a rough guide to which element causes the anisotropy.", "Orbital moments are means over a site's atoms, projected on orthogonalised (Löwdin) atomic orbitals, in second variation, and positive where parallel to the atom's spin.", "The dipolar part is summed over the spin density of the run without spin–orbit coupling. It leaves out each atom's field on itself, taking an atom to be all the points that lie nearest to it. With touching spheres as the atoms, it would be +0.0009 meV per magnetic atom, in place of +0.0011.", "In its projected form, r²SCAN sees the spin density only along the direction that is being tested, so a tilt of the spins away from that direction has no exchange field.", "The finest k-mesh has 864 points. The directions' energies are summed on it by tetrahedra, which have no smearing but converge more slowly with the k-mesh. The density, the spin and orbital moments and the elements' shares have a Gaussian smearing of 0.1 eV. The PAW data and the cutoff, of 561 eV, are the defaults of the DFT code.", "The remaining notes are on the crystal's structure and ground state.", "The magnetic order is undecided, since the lowest states are too close to rank with confidence."]}, "run_times": {"this_property": ["r²SCAN single point (18 atoms, 108 k-points, spin-polarised): 1.9 min on 8 vCPUs (Intel Xeon).", "NumPy and SciPy, dipolar sum over the spin density: 20 s on 8 vCPUs (Intel Xeon).", "r²SCAN single point with force-theorem magnetic anisotropy, continued from the converged state (18 atoms, 108 k-points, 864-point k-mesh for the non-self-consistent bands, spin-polarised): 7.7 min on 8 vCPUs (Intel Xeon).", "Together these used 80 vCPU-minutes."]}}